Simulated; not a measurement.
{"property": "adsorption energy", "adsorbate": "SiMe3(OMe)", "adsorbate_name": "methoxytrimethylsilane", "adsorbate_formula": "C4H12OSi", "surface": "bare NiSi(010), in the setting Pnma, whose b is the shortest axis", "series": ["Adsorption of trimethylsilyl compounds, Me3SiX, on bare NiSi(010), in the setting Pnma, whose b is the shortest axis, changing the group X", "Adsorption of SiMe3(OMe) on bare silicides and aluminides, changing the compound"], "definition": "The energy of the slab with one adsorbate, less those of the relaxed clean slab and the free adsorbate, so that a negative one means binding. It has no zero-point, thermal or spin–orbit term.", "method": "Plane-wave PAW DFT, with a dipole correction and Gaussian smearing of 0.2 eV, extrapolated to none. r²SCAN+rVV10 relaxed the slabs at a cutoff of 570 eV with a shifted 2×2 mesh, and their energies are single points with a shifted 3×3 mesh. rev-vdW-DF2 and vdW-DF2 each relaxed the lowest structure and its references again, with no search of its own (so a looser form may be lower in it) and with the slab scaled to its own lattice, at 510 eV (570 for vdW-DF2). The free adsorbate is in a box, at Γ with 0.01 eV of smearing, relaxed from a conformer that the learned potential OrbMol chose. The DFT code's cutoffs are the middle of a smooth edge, and its single points have its search for lower electronic states. The slab's runs have no spin.", "slab": "The slab was cut from the bulk crystal, with 5 atomic layers. The lowest 2 are held at the bulk's places. Its cell has 40 Ni and 40 Si, and one adsorbate on one side, which is 0.89 per nm².", "search": "The learned potential PET-MAD with D3 and another learned potential proposed poses from 240 starts and 48 further moves. DFT took a few steps in 10 trials, and went on to relax 4. The search was for the whole molecule, and didn't look for its reactions, whose products may lie much lower. Starts were put in contact, so a barrier may lie between the gas and a structure here.", "known_errors": "This sort of face wasn't checked against measurements. On others r²SCAN+rVV10 mostly bound small adsorbates too strongly, with mean errors of 23% for atoms, radicals and CO on bare metals, 31% for other molecules there and 41% on bare conducting compounds. Against the RPA on its own structures, on Cu, Ru, Mo and TiN, r²SCAN+rVV10 bound molecules more strongly by 0.42 eV on average (44%, in 38 cases), and atoms and radicals by 0.45 eV (12%, in 17). rev-vdW-DF2 did so by 21% and 13%. In 70 random cases, two searches that were at least as thorough as this one differed by over 0.05 eV in five (by up to 1.2 eV, or about 50%), and in a sixth only one of them found a minimum with the molecule whole. So a lower structure is missed in a few per cent or more. In 25 cases, 1.3 to 2 times the area moved the energy by 0.02 eV on average (1%), and 0.19 at most. On ten metallic faces two more held layers moved CO's and O's energies by 0.06 eV on average (2%), and by 0.13 at most.", "notes": ["This five-layer slab takes a (1×2) distortion of up to 0.5 Å, which is calculated and not a measured one, and an adsorbate can change it.", "The energies here count from a higher, metastable form."], "doubts": ["Some of these results are doubtful; see the notes after them."], "adsorption_energy_eV": {"r²SCAN+rVV10": -1.08, "rev-vdW-DF2": -0.9, "vdW-DF2": -0.47}, "agreement": "The 3 functionals agree on the sign. They span 0.61 eV, or 56% of r²SCAN+rVV10's value.", "log10_of_the_desorption_rate_per_s": {"about": "Only an estimate, which takes the binding energy for the barrier. Its prefactor of 1e16 per second is assumed, and could be off by two or three powers of ten. Each 0.1 eV of error in the energy is about another, and r²SCAN+rVV10 mostly binds too strongly, so the true rate is probably higher, and may lie outside the range. A reaction may come first.", "150 °C": {"r²SCAN+rVV10": 3, "range_over_the_functionals": [3, 10]}, "300 °C": {"r²SCAN+rVV10": 7, "range_over_the_functionals": [7, 12]}}, "in_r²SCAN+rVV10": {"geometry": {"about": "A bond here is a distance within 0.4 Å of the sum of two covalent radii, or 0.3 Å with H.", "binding": "Its O is bonded to 1 Si of the surface.", "bonds_to_the_surface": {"adsorbate O (which had bonds to 1 C and 1 Si) to surface Si": {"ang": [1.9], "bond_index_ICOBI": [0.45]}}, "height_of_its_lowest_O_over_the_outermost_Ni_and_Si_ang": 1.89, "its_most_changed_bonds_free_and_adsorbed_ang": {"Si–O": [[1.653, 1.754]], "C–O": [[1.413, 1.464]], "Si–C": [[1.868, 1.85], [1.858, 1.845], [1.868, 1.86]]}, "angles_free_and_adsorbed_deg": {"at its bonded O": [[122.8], [113.3]]}, "largest_move_in_the_slab_but_for_H_ang": {"Si": 0.08}, "shortest_distance_to_its_periodic_images_ang": 4.9}, "parts_of_the_energy_eV": {"straining_the_slab": 0.03, "straining_the_adsorbate": 0.27, "between_its_periodic_images_without_the_slab": 0.0, "joining_the_two_in_those_shapes": -1.38}, "rVV10's_term_within_the_whole_eV": -0.52, "bader_charges_e": {"net_on_the_adsorbate's_atoms": -0.12, "at_its_closest_bonds_before_and_after": {"adsorbate O (which had bonds to 1 C and 1 Si)": [-1.42, -1.49], "surface Si": [0.27, 0.7]}}, "dipole_of_the_free_adsorbate_debye": 0.98, "work_function_clean_and_covered_eV": [4.81, 3.38], "other_relaxed_structures": [{"binding": "Its O is bonded to 1 Ni of the surface. Within the slab 4 Ni–Si and 1 Si–Si bonds opened and 3 Ni–Si and 1 Si–Si bonds formed.", "closest_bonds": ["adsorbate O (which had bonds to 1 C and 1 Si) to surface Ni, 2.09 Å"], "energy_from_the_same_zero_eV": -0.93}], "structure": {"about": "In Å, from the slab's nearest atom, with z along the outward normal.", "cell_ang": [[10.179, 0.0, 0.0], [0.0, 11.095, 0.0], [0.0, 0.0, 28.0]], "adsorbate": ["Si -0.75 0.74 3.12", "C -2.42 0.12 2.62", "H -3.07 0.14 3.50", "H -2.39 -0.92 2.26", "H -2.90 0.73 1.84", "C -0.13 -0.31 4.52", "H 0.82 0.02 4.94", "H -0.87 -0.28 5.32", "H -0.02 -1.36 4.21", "C -0.67 2.55 3.48", "H -1.34 2.80 4.30", "H -0.99 3.13 2.61", "H 0.33 2.87 3.75", "C 1.76 0.35 2.23", "O 0.37 0.48 1.79", "H 1.95 1.09 3.01", "H 2.40 0.54 1.38", "H 1.92 -0.67 2.60"], "nearest_atoms_of_the_slab": ["Si 0.00 0.00 0.00", "Ni -1.69 -1.46 -0.10", "Ni 3.41 -1.45 -0.10", "Si 2.56 2.80 -0.10", "Si -2.54 2.76 -0.04", "Si -5.09 -0.01 -0.07", "Ni 3.51 1.09 -1.46", "Si 1.90 -0.53 -1.49", "Ni -4.19 -2.19 -0.18", "Ni 0.88 -2.20 -0.20", "Ni -1.65 4.94 -0.15", "Ni 0.96 1.66 -1.44", "Ni 0.85 4.19 -0.08", "Ni -1.57 1.09 -1.38", "Si -3.18 -0.55 -1.52", "Ni -4.12 1.66 -1.44", "Si -2.40 -3.69 -0.09"]}}, "as_the_other_functionals_relaxed_it": {"rev-vdW-DF2": {"lattice_longer_by_percent": 0.9, "binding": "Its O is bonded to 1 Si of the surface. Within the slab 4 Ni–Si bonds formed.", "bond_from_its_O_to_Si_ang": 1.94, "clean_slab's_largest_move_from_r²SCAN+rVV10's_scaled_one_ang": 0.5}, "vdW-DF2": {"lattice_longer_by_percent": 4.0, "binding": "No atom of it is within bonding distance of the surface, and it has no ordinary hydrogen bond.", "distance_from_its_O_to_Si_ang": 3.12, "clean_slab's_largest_move_from_r²SCAN+rVV10's_scaled_one_ang": 0.5}}, "orbital_levels_from_the_vacuum_eV": {"about": "An empty level within 1.2 eV of the vacuum is left out.", "r²SCAN+rVV10": {"free_adsorbate": {"highest_filled": -6.44}}}, "notes_on_the_results": {"doubts": ["In rev-vdW-DF2 an atom of the slab far from the adsorbate moved by 0.5 Å, so that value may depend on the size of the cell, and compare two forms of the slab."]}, "runs_below": "They are those on the slab with its adsorbate, and any that ran out of memory. The references' had like inputs, and are left out with their warnings. The first steps were stopped after six on purpose, which the DFT code can call a failure.", "run_times": ["relaxations with a learned potential, and not DFT (98 atoms): 39 s on one shared H100.", "search for poses with the learned potential PET-MAD-S 1.6.0 and D3 (98 atoms): 1,508 s on 16 vCPUs (AMD EPYC).", "r²SCAN+rVV10 first steps from several poses in the DFT code, 3 runs (98 atoms): 454 to 1,572 s each on 8 vCPUs (AMD EPYC, Intel Xeon).", "r²SCAN+rVV10 relaxation, 4 runs (98 atoms): 265 to 1,171 s each on 8 vCPUs (Intel Xeon).", "run in the DFT code that needed more memory: 385 s on 8 vCPUs (AMD EPYC).", "r²SCAN+rVV10 single point (98 atoms): 363 s on 16 vCPUs (AMD EPYC).", "r²SCAN+rVV10 single point, 2 runs (98 atoms): 436 to 444 s each on 8 vCPUs (AMD EPYC).", "rev-vdW-DF2 relaxation (98 atoms): 1,069 s on 8 vCPUs (Intel Xeon).", "rev-vdW-DF2 single point (98 atoms): 128 s on 8 vCPUs (Intel Xeon).", "vdW-DF2 relaxation (98 atoms): 1,040 s on 8 vCPUs (Intel Xeon).", "vdW-DF2 single point (98 atoms): 250 s on 8 vCPUs (Intel Xeon)."]}